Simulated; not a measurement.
{"formula": "W2Cr3Si", "space_group": "R-3m", "property": "magnetic ground state among collinear orders", "method": {"name": "r²SCAN", "program": "dft", "known_error": "On metals of V to Ni other than oxides and halides in our tests, it told rightly whether a magnet has a net moment or is an antiferromagnet in 82 of 96, made strong magnets' net moments 14% too large on average, and gave moments to 13 of 22 that have no magnetic order. Its competing phases and elements may have used any of our builds. Put on one zero, their energies agreed within 0.13 meV per atom in nine of ten, but about one magnetic run in fifty ended in another state."}, "notes": ["The moments are spins alone, and a site's is that within a sphere whose radius is about 0.4 of its atom's shortest bond.", "The values with spin–orbit coupling rest on a further run, with no atom moved and the spins started along c. All the others leave it out.", "The polarisation is averaged over about 0.1 eV.", "Moments that are too large can reverse the polarisation's sign, as they do in iron.", "r²SCAN puts the magnetic metals Cr, Fe and Co too low in energy beside many of their compounds, so one that has been made can seem unstable, most of all where that element is among its competing phases.", "In our tests r²SCAN made most magnetic metals' net moments too large, a few by over half. A weak moment can be several times too large, and even a large one may not be real."], "caution": "Some of these results are doubtful; see the notes after them.", "structure": {"cell": {"a": 4.722, "c": 11.994}, "sites": [["W", "6c", 0, 0, 0.3765], ["Cr", "9d", 0.5, 0, 0.5], ["Si", "3a", 0, 0, 0]], "relaxed_in": "r²SCAN", "starting_structure": "a calculated one from the Alexandria database"}, "values": {"magnetic_order": "ferrimagnetic", "kind_of_order_is_decided_in_this_method": false, "net_moment_μB_per_formula_unit": 0.1, "magnetisation_T": 0.015, "site_moments_μB": {"Cr": [0.43, 0.38, -0.71]}, "spin_polarisation_at_fermi_level_percent": 5, "with_spin_orbit": {"sizes_of_spin_moments_μB": {"Cr": {"from": 0.37, "to": 0.66}}, "net_spin_moment_μB_per_formula_unit": 0.11}, "without_it_on_the_same_k_points": {"sizes_of_spin_moments_μB": {"Cr": {"from": 0.36, "to": 0.66}}, "net_spin_moment_μB_per_formula_unit": 0.11}, "list_of_orders": [{"order": "spins opposed in all of the Cr–Cr pairs at 2.36 Å and none at 4.08 Å (0.6 μB on only 2/3 of the Cr)", "energy_meV_per_magnetic_atom": -2.6}, {"order": "spins opposed in 2/3 of the Cr–Cr pairs at 2.36 Å and 2/3 at 4.08 Å", "energy_meV_per_magnetic_atom": -2.4}, {"order": "no moments", "energy_meV_per_magnetic_atom": 0}]}, "ground_state": {"method": "r²SCAN", "program": "dft", "energy_above_hull_meV_per_atom": 80}, "notes_on_the_results": {"notes": ["By their coarse meshes of k-points, the list's energies can be several meV off.", "The magnetic order is undecided, since the lowest states are too close to rank with confidence. The values are for one of them. Spins are opposed in 2/3 of the Cr–Cr pairs at 2.36 Å. DFT often gives a metal weak moments that the real one lacks, so this one's may not be real.", "This is the lowest state found from 15 collinear starts. The list's distances and energies, per Cr, are from rougher runs with fewer k-points, on the structure relaxed from parallel spins. The order that ends lowest has 2/3 at 2.36 Å and 1/3 at 4.08 Å opposed. With the two compared states relaxed and with the full k-points, this state lies 3.9 meV per Cr below the state without moments. The order that is lowest in the list ends 0.5 meV per Cr above this one."]}}